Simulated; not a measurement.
{"formula": "SrCaTe2", "space_group": "R-3m", "property": "band gap under pressure", "method": {"name": "r²SCAN+rVV10, from cells of slightly less and more volume with the shape and atoms relaxed, at 0 K", "program": "dft", "known_error": "In our tests of r²SCAN on nine mostly stiff crystals without moments, the gap's dE/d ln V was on average 1.0 eV from the measured one and its dE/dP 7 meV per GPa, though a soft crystal's error per GPa can be many times that."}, "notes": ["The slopes leave out spin–orbit coupling, which can change them.", "The remaining notes are on the crystal's structure and ground state.", "The gap in r²SCAN+rVV10 is typically 20 to 30% too narrow, by our tests.", "With spin–orbit coupling a gap in r²SCAN+rVV10 is usually too narrow, so it needn't be nearer the real one than the gap without."], "structure": {"cell": {"a": 4.599, "c": 22.555}, "sites": [["Sr", "3a", 0, 0, 0], ["Ca", "3b", 0, 0, 0.5], ["Te", "6c", 0, 0, 0.2458]], "relaxed_in": "r²SCAN+rVV10", "starting_structure": "a calculated one from the Alexandria database"}, "values": {"gap_slope_with_pressure_meV_per_GPa": -68.0, "gap_slope_with_log_volume_eV": 2.66, "least_direct_gap_slope_with_log_volume_eV": 1.62, "hydrostatic_bulk_modulus_GPa": 39.1}, "ground_state": {"method": "r²SCAN+rVV10", "program": "dft", "energy_above_hull_meV_per_atom": 6, "band_gap_eV": 1.96, "band_gap_with_spin_orbit_eV": 1.69, "magnetic_order": "none"}, "notes_on_the_results": {"notes": ["With 2% less and more volume (steps of 0.02 in ln V), and the shape and atoms relaxed, the pressure changes by +0.81 and −0.75 GPa, which is a bulk modulus of 39.1 GPa. Each 1% of volume changes a by 0.34% and c by 0.32%.", "The r²SCAN+rVV10 gap changes by −54 meV when squeezed and by +52 meV when stretched, so dE/d ln V is 2.66 eV and dE/dP is −68.0 meV per GPa.", "The least direct gap changes by −34 meV when squeezed and by +31 meV when stretched, so its dE/d ln V is 1.62 eV and its dE/dP is −41.4 meV per GPa."]}, "run_times": {"this_property": ["r²SCAN+rVV10 relaxation in a fixed cell, 5 runs (4 atoms, 256 k-points): from 8 s (1 step) to 12 s (2 steps) on 4 vCPUs (AMD EPYC), summing to 50 s.", "r²SCAN+rVV10 single point with band energies, 3 runs (4 atoms, 64 k-points, bands at 39 k-points): 7 to 9 s each on 4 vCPUs (AMD EPYC), summing to 24 s.", "Together these used 4.9 vCPU-minutes."]}}